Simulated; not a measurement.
{"material": "amorphous SiO₂/largely crystalline HfO₂ with an oxide layer of 75% Mo and 25% In", "family": "dipole layers between amorphous silica and largely crystalline hafnia", "design": {"dopant": "Mo", "codopant": "In", "share": 25}, "added_cations_1e14_per_cm2": {"In": 1.81, "Mo": 5.44}, "method": "Learned potentials made this structure. NEP89 quenched the two films, and PET-MAD relaxed them, and then, with every mass set to 25 u, melted the middle of the stack at 5000 K, held it at 3200 K for 4.5 ps, cooled it to 1400 K in 9 ps and then to 100 K, and relaxed it. r²SCAN at 500 eV (PAW, Γ point, dipole correction) then relaxed it for up to 12 steps, towards 0.12 eV/Å. Atoms tagged 0 stayed where the potentials put them, and those tagged 2 moved as one body. The undoped stacks' and crystalline oxides' values were calculated beforehand in the DFT code, with the same PAW files. A threshold shift is the vacuum step of a blank, which is the same stack with a layer of HfO₂, less this stack's.", "check_against_measurements": "This method missed its check: for six elements, differences between mean shifts were 0.32 V off, where 0.25 was allowed and predicting no change gives 0.44. That supports a large change's direction, and not its size. The other quantities are unchecked. No measured shift was compared for In. No measured shift was compared for Mo.", "limits": "There is no silicon channel, gate metal or fixed charge, and the layer was put at the interface by hand. The potentials have no explicit long-range electrostatics. PET-MAD's energies favour large dipoles more than r²SCAN's do, so it probably exaggerates differences between layers. The slab's free faces can set its gap. The melt's height is fixed by an assumed volume for each oxide, which the added thickness mostly repeats.", "note": "This is one small glass. Its step scatters from glass to glass by 0.6 to 1.2 V, depending on the layer, so only the mean of many is a prediction. A state's shares are as the DFT code divides it among the atoms, and another division would give other shares.", "zero_of_the_shifts": "The blank only adds HfO₂ to HfO₂, which should shift nothing, yet its vacuum step lies 0.26 ± 0.05 V from that of the stack with no layer, for an unknown cause. So the zero of these shifts is unsure by about that much, and those from the blank were mostly more negative than the measured ones.", "threshold_shift_of_all_cells_V": {"mean": -0.289, "standard_error": 0.073, "cells": 125, "mean_from_the_stack_with_no_layer": -0.028}, "r2SCAN": {"vacuum_step_hafnia_less_silica_eV": -2.363, "slab_gap_eV": 1.791, "highest_filled_state_shares": {"O": 0.95, "Si": 0.0, "Hf": 0.0, "Mo": 0.01, "In": 0.04}, "lowest_empty_state_shares": {"O": 0.38, "Si": 0.0, "Hf": 0.05, "Mo": 0.57, "In": 0.0}, "threshold_shift_V": 1.087, "largest_force_left_eV_per_angstrom": 0.105, "dopants": {"In": {"effective_coordination_number": 4.11, "oxygen_bond_angstrom": 2.076, "share_of_its_oxygens_on_Si": 0.62, "share_of_its_oxygens_on_Hf": 0.0}, "Mo": {"effective_coordination_number": 4.11, "oxygen_bond_angstrom": 1.79, "share_of_its_oxygens_on_Si": 0.08, "share_of_its_oxygens_on_Hf": 0.73}}, "Si_O_Si_bridges": 45, "oxygens_on_one_Si": 6, "O_O_bonds": 0}, "structure_from_the_learned_potentials": {"cell_angstrom": [10.5, 10.5, 30.0], "elements": "O O O O O O Si O Si Si Si O O O O O Si Si Si O O O O O O Si Si Si O O O Si O O O O Si O O O O Si O O O O Si Si O O Si Si O O Si O O O O O Si Si Si Si O O O Si O O O Si O O Hf O O Hf Hf Hf O O O Hf O O O O Hf O O O Hf O O Hf O O O O Hf O Hf O O Hf O O O O O O Hf Hf Hf O Hf Hf O O O Hf Hf O Hf O O O Hf O Hf O O O O O O O O Hf Hf O O Hf O Mo In O O Mo O O O O Mo O Mo O O In Mo O O O O O O Mo O O O O O", "tags": "01000110010010111010110110011101111010000110111101110000110000011010101022221112112112212212212122211122122221112211111112221112121121212122221111111111111111111111111111111", "positions_angstrom": [[2.609, 7.785, 8.044], [7.649, 4.448, 11.28], [5.663, 5.964, 8.261], [4.306, 8.141, 6.095], [8.296, 1.01, 5.932], [6.844, 9.684, 9.807], [9.848, 0.96, 12.295], [8.242, 5.737, 7.256], [5.286, 4.387, 8.194], [8.787, 3.315, 10.844], [10.488, 8.053, 6.209], [6.395, 3.799, 7.185], [3.261, 2.905, 11.316], [2.153, 3.563, 5.475], [5.397, 3.835, 9.697], [1.259, 9.789, 9.145], [2.447, 4.323, 11.205], [8.825, 5.439, 5.769], [1.322, 8.194, 8.899], [3.838, 4.085, 7.532], [4.848, 0.94, 10.168], [3.234, 5.723, 11.498], [0.274, 1.742, 5.765], [8.741, 0.046, 13.054], [6.377, 9.284, 12.949], [6.728, 1.001, 6.262], [0.624, 3.317, 6.01], [5.348, 8.027, 12.564], [7.836, 7.114, 9.425], [10.027, 0.453, 10.746], [6.477, 1.127, 7.89], [5.786, 0.17, 9.056], [1.142, 4.275, 12.098], [6.029, 7.479, 11.195], [4.683, 1.246, 15.544], [6.797, 8.0, 7.28], [0.811, 3.457, 9.112], [1.538, 8.068, 5.692], [9.853, 0.628, 7.96], [2.889, 5.972, 6.02], [6.051, 10.086, 5.838], [2.482, 7.179, 11.73], [1.174, 1.899, 9.356], [4.785, 4.361, 5.116], [3.948, 0.82, 12.767], [1.98, 4.404, 9.643], [4.399, 1.789, 11.506], [0.284, 0.548, 9.304], [9.567, 6.902, 5.471], [9.903, 3.82, 9.842], [8.041, 9.084, 12.937], [7.263, 8.233, 10.429], [9.976, 4.324, 5.44], [4.895, 9.647, 8.16], [7.15, 6.618, 8.073], [6.222, 2.207, 5.278], [2.619, 2.709, 14.362], [1.639, 7.55, 10.348], [7.487, 4.775, 5.006], [0.604, 3.731, 7.564], [3.409, 4.463, 5.998], [5.507, 8.925, 6.842], [6.265, 3.812, 5.564], [6.491, 3.375, 10.781], [3.762, 8.166, 12.2], [0.049, 7.833, 7.861], [7.631, 2.376, 10.124], [2.859, 7.511, 6.46], [9.291, 2.529, 12.168], [9.984, 9.557, 5.86], [8.464, 8.525, 11.455], [9.77, 0.587, 6.353], [8.791, 3.523, 22.98], [1.798, 8.774, 22.986], [7.041, 10.188, 23.465], [3.541, 1.128, 24.994], [3.353, 4.632, 21.265], [3.403, 0.552, 19.692], [1.636, 3.108, 20.829], [5.293, 2.275, 24.568], [10.417, 6.186, 17.713], [8.651, 7.197, 19.216], [3.546, 8.819, 24.945], [6.974, 5.964, 18.992], [7.177, 1.565, 16.852], [1.794, 6.052, 23.177], [7.044, 6.378, 24.989], [7.457, 9.934, 18.268], [7.043, 4.937, 23.464], [1.794, 3.524, 22.982], [5.563, 4.693, 19.996], [5.296, 3.521, 22.981], [3.542, 10.187, 23.468], [8.557, 7.952, 13.948], [8.793, 8.772, 22.983], [5.598, 0.345, 17.539], [0.044, 6.378, 24.991], [5.292, 0.8, 23.179], [7.043, 1.129, 24.99], [10.048, 4.827, 14.476], [1.319, 3.213, 17.499], [3.129, 4.46, 18.598], [8.792, 2.275, 24.565], [3.544, 3.57, 24.939], [6.758, 7.136, 20.824], [1.795, 7.523, 24.569], [1.793, 0.802, 23.178], [0.042, 1.13, 24.992], [3.545, 6.376, 24.99], [0.444, 3.945, 19.207], [4.067, 6.733, 16.204], [3.471, 2.013, 21.16], [0.043, 10.189, 23.468], [3.543, 4.937, 23.463], [8.47, 8.273, 20.952], [1.87, 4.889, 16.36], [5.316, 2.885, 20.788], [1.799, 10.126, 17.068], [10.485, 7.554, 21.06], [3.516, 9.798, 21.365], [1.592, 1.551, 16.487], [5.294, 7.524, 24.565], [1.793, 2.275, 24.567], [0.042, 8.82, 24.943], [5.302, 8.58, 20.853], [5.063, 9.668, 19.24], [0.123, 1.971, 21.305], [8.793, 0.799, 23.177], [1.949, 8.253, 20.829], [5.291, 8.772, 22.98], [10.259, 5.885, 19.761], [7.025, 9.682, 21.361], [5.294, 6.049, 23.175], [3.707, 7.259, 21.097], [7.041, 8.821, 24.94], [7.161, 2.428, 21.179], [7.043, 3.572, 24.941], [1.378, 7.222, 12.865], [0.04, 3.571, 24.938], [0.043, 4.939, 23.464], [8.794, 7.524, 24.568], [8.794, 6.051, 23.177], [9.513, 9.909, 20.198], [9.004, 3.075, 20.865], [0.131, 4.675, 21.434], [1.226, 6.588, 16.605], [0.541, 3.258, 13.728], [7.596, 3.644, 15.06], [8.893, 1.891, 19.052], [3.294, 1.102, 14.499], [10.21, 10.246, 17.464], [6.746, 6.694, 16.916], [2.484, 10.087, 15.085], [2.003, 1.98, 19.079], [8.995, 0.166, 18.683], [5.551, 7.128, 13.95], [3.698, 5.678, 19.72], [2.086, 8.012, 17.252], [5.713, 2.632, 11.976], [10.07, 6.598, 13.525], [8.042, 3.148, 16.598], [1.871, 9.615, 19.362], [7.358, 4.315, 17.759], [0.63, 1.228, 13.228], [5.557, 9.147, 16.248], [5.153, 1.725, 19.106], [9.863, 3.074, 16.731], [5.555, 7.414, 15.808], [0.446, 7.404, 15.32], [3.569, 0.218, 17.615], [4.926, 6.754, 18.911], [8.428, 4.87, 20.101], [1.894, 6.488, 19.652]]}, "structure_after_r2SCAN": {"cell_angstrom": [10.5, 10.5, 30.0], "elements": "O O O O O O Si O Si Si Si O O O O O Si Si Si O O O O O O Si Si Si O O O Si O O O O Si O O O O Si O O O O Si Si O O Si Si O O Si O O O O O Si Si Si Si O O O Si O O O Si O O Hf O O Hf Hf Hf O O O Hf O O O O Hf O O O Hf O O Hf O O O O Hf O Hf O O Hf O O O O O O Hf Hf Hf O Hf Hf O O O Hf Hf O Hf O O O Hf O Hf O O O O O O O O Hf Hf O O Hf O Mo In O O Mo O O O O Mo O Mo O O In Mo O O O O O O Mo O O O O O", "tags": "01000110010010111010110110011101111010000110111101110000110000011010101022221112112112212212212122211122122221112211111112221112121121212122221111111111111111111111111111111", "positions_angstrom": [[2.609, 7.785, 8.044], [7.624, 4.386, 11.311], [5.663, 5.964, 8.261], [4.306, 8.141, 6.095], [8.296, 1.01, 5.932], [6.781, 9.688, 9.855], [9.882, 0.899, 12.255], [8.242, 5.737, 7.256], [5.286, 4.387, 8.194], [8.755, 3.266, 10.843], [10.488, 8.053, 6.209], [6.395, 3.799, 7.185], [3.231, 2.991, 11.278], [2.153, 3.563, 5.475], [5.407, 3.823, 9.693], [1.307, 9.82, 9.082], [2.395, 4.397, 11.201], [8.825, 5.439, 5.769], [1.319, 8.217, 8.876], [3.838, 4.085, 7.532], [4.788, 0.976, 10.112], [3.174, 5.799, 11.503], [0.274, 1.742, 5.765], [8.764, 0.029, 13.049], [6.332, 9.294, 12.997], [6.728, 1.001, 6.262], [0.624, 3.317, 6.01], [5.247, 8.099, 12.58], [7.777, 7.109, 9.458], [10.044, 0.384, 10.716], [6.477, 1.127, 7.89], [5.766, 0.182, 9.048], [1.102, 4.331, 12.112], [5.966, 7.489, 11.26], [4.25, 1.102, 15.436], [6.797, 8.0, 7.28], [0.777, 3.473, 9.115], [1.538, 8.068, 5.692], [9.853, 0.628, 7.96], [2.889, 5.972, 6.02], [6.051, 10.086, 5.838], [2.408, 7.25, 11.719], [1.159, 1.921, 9.382], [4.785, 4.361, 5.116], [3.751, 0.813, 12.629], [1.908, 4.465, 9.648], [4.312, 1.82, 11.44], [0.304, 0.55, 9.28], [9.567, 6.902, 5.471], [9.846, 3.791, 9.824], [8.004, 9.084, 12.963], [7.194, 8.229, 10.458], [9.976, 4.324, 5.44], [4.895, 9.647, 8.16], [7.15, 6.618, 8.073], [6.222, 2.207, 5.278], [2.459, 2.747, 14.334], [1.568, 7.594, 10.342], [7.487, 4.775, 5.006], [0.604, 3.731, 7.564], [3.409, 4.463, 5.998], [5.507, 8.925, 6.842], [6.265, 3.812, 5.564], [6.462, 3.331, 10.798], [3.678, 8.27, 12.155], [0.049, 7.833, 7.861], [7.596, 2.312, 10.16], [2.859, 7.511, 6.46], [9.319, 2.466, 12.137], [9.984, 9.557, 5.86], [8.397, 8.511, 11.482], [9.77, 0.587, 6.353], [8.224, 3.528, 22.97], [1.231, 8.779, 22.977], [6.474, 10.193, 23.455], [2.974, 1.133, 24.984], [2.824, 4.64, 21.3], [2.77, 0.578, 19.669], [1.06, 3.163, 20.797], [4.726, 2.28, 24.558], [10.123, 6.344, 17.699], [8.088, 7.227, 19.151], [2.98, 8.824, 24.935], [6.407, 5.997, 19.006], [6.584, 1.621, 16.822], [1.228, 6.057, 23.167], [6.477, 6.384, 24.979], [6.877, 9.97, 18.177], [6.476, 4.943, 23.454], [1.227, 3.529, 22.973], [5.009, 4.758, 20.053], [4.729, 3.526, 22.971], [2.976, 10.192, 23.459], [8.527, 7.968, 13.972], [8.226, 8.777, 22.973], [5.006, 0.414, 17.536], [-0.522, 6.383, 24.982], [4.725, 0.806, 23.17], [6.477, 1.134, 24.98], [9.708, 4.766, 14.258], [0.705, 3.279, 17.473], [2.557, 4.527, 18.675], [8.225, 2.28, 24.555], [2.978, 3.575, 24.929], [6.206, 7.19, 20.811], [1.228, 7.528, 24.559], [1.227, 0.807, 23.169], [-0.524, 1.135, 24.982], [2.978, 6.382, 24.98], [-0.179, 3.988, 19.188], [3.313, 6.732, 16.078], [2.877, 2.035, 21.134], [-0.524, 10.194, 23.458], [2.977, 4.943, 23.454], [7.919, 8.31, 20.912], [1.416, 4.866, 16.4], [4.722, 2.922, 20.773], [1.239, 10.277, 16.847], [9.902, 7.588, 21.045], [2.994, 9.83, 21.372], [0.922, 1.683, 16.348], [4.727, 7.529, 24.555], [1.226, 2.28, 24.557], [-0.524, 8.825, 24.933], [4.736, 8.638, 20.832], [4.451, 9.716, 19.204], [-0.44, 2.015, 21.269], [8.226, 0.804, 23.167], [1.38, 8.28, 20.856], [4.725, 8.777, 22.971], [9.711, 5.943, 19.696], [6.457, 9.716, 21.346], [4.727, 6.055, 23.165], [3.168, 7.284, 21.126], [6.474, 8.826, 24.93], [6.581, 2.506, 21.15], [6.476, 3.577, 24.932], [1.306, 7.29, 12.859], [-0.526, 3.576, 24.929], [-0.524, 4.944, 23.455], [8.227, 7.529, 24.558], [8.227, 6.056, 23.168], [8.912, 9.944, 20.122], [8.438, 3.12, 20.819], [-0.418, 4.718, 21.414], [1.049, 6.679, 16.678], [0.417, 3.288, 13.696], [7.0, 3.792, 15.076], [8.307, 1.916, 19.025], [2.939, 1.078, 14.288], [9.662, 10.317, 17.399], [6.054, 6.677, 16.914], [2.022, 10.147, 14.98], [1.416, 2.048, 19.032], [8.42, 0.202, 18.602], [5.231, 7.24, 14.016], [3.166, 5.733, 19.783], [1.674, 8.226, 17.359], [5.647, 2.589, 11.973], [9.997, 6.583, 13.461], [7.431, 3.221, 16.592], [1.247, 9.69, 19.502], [6.754, 4.346, 17.804], [0.694, 1.21, 13.15], [4.859, 9.107, 16.303], [4.587, 1.772, 19.083], [9.234, 3.188, 16.735], [4.881, 7.415, 15.829], [0.353, 7.352, 15.283], [2.947, 0.346, 17.574], [4.364, 6.807, 18.923], [7.875, 4.94, 20.114], [1.358, 6.522, 19.709]]}, "run_times": ["melt and quench of 2 cells with the learned potential PET-MAD, 64 runs (173 atoms): 3,303 to 6,552 s each on 4 vCPUs (AMD EPYC).", "r²SCAN relaxation, 128 runs (173 atoms): 122 to 1,024 s each on 16 vCPUs (AMD EPYC, Intel Xeon).", "HSE06 single point, 3 runs (173 atoms): 577 to 1,211 s each on 16 vCPUs (AMD EPYC, Intel Xeon)."]}